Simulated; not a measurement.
{"formula": "Fe3B7O13Cl", "space_group": "R3c", "property": "band gap and magnetic moments under pressure", "method": {"name": "r²SCAN+U (U = 2.5 eV on Fe), from cells of slightly less and more volume with the shape and atoms relaxed, at 0 K", "program": "dft", "known_error": "In our tests of r²SCAN on nine mostly stiff crystals without moments, the gap's dE/d ln V was on average 1.0 eV from the measured one and its dE/dP 7 meV per GPa, though a soft crystal's error per GPa can be many times that, and those tests say nothing of a magnet's slopes."}, "notes": ["The remaining notes are on the crystal's structure and ground state.", "In our tests on oxides, the gap in r²SCAN with a U missed measured ones by 0.5 eV on average, and was about as often too wide as too narrow.", "r²SCAN+U can choose the wrong magnetic order, or give one to a crystal that really has none."], "caution": "Some of these results are doubtful; see the notes after them.", "structure": {"cell": {"a": 8.639, "c": 21.053}, "sites": [["Fe", "18b", 0.0381, 0.5184, 0], ["B", "6a", 0, 0, 0.1094], ["B", "18b", 0.0051, 0.501, 0.2558], ["B", "18b", 0.0997, 0.2023, 0.4773], ["O", "6a", 0, 0, 0.493], ["O", "18b", 0.0009, 0.1591, 0.612], ["O", "18b", 0.0231, 0.2246, 0.9185], ["O", "18b", 0.0303, 0.4443, 0.6943], ["O", "18b", 0.0752, 0.3786, 0.1354], ["Cl", "6a", 0, 0, 0.2738]], "relaxed_in": "r²SCAN+U (U = 2.5 eV on Fe)", "starting_structure": "a measured one from the Crystallography Open Database"}, "values": {"gap_slope_with_pressure_meV_per_GPa": -5.2, "gap_slope_with_log_volume_eV": 0.76, "least_direct_gap_slope_with_log_volume_eV": 0.9, "log_moment_slope_with_log_volume": 0.02, "hydrostatic_bulk_modulus_GPa": 145}, "ground_state": {"method": "r²SCAN+U", "program": "dft", "energy_above_hull_meV_per_atom": 0, "band_gap_eV": 3.42, "magnetic_order": "antiferromagnetic"}, "notes_on_the_results": {"notes": ["With 2% less and more volume (steps of 0.02 in ln V), and the shape and atoms relaxed, in the same magnetic order, the pressure changes by +3.01 and −2.81 GPa, which is a bulk modulus of 145 GPa. Each 1% of volume changes a by 0.29% and c by 0.42%.", "The r²SCAN+U gap changes by −16 meV when squeezed and by +15 meV when stretched, so dE/d ln V is 0.76 eV and dE/dP is −5.2 meV per GPa.", "The least direct gap changes by −19 meV when squeezed and by +17 meV when stretched, so its dE/d ln V is 0.90 eV and its dE/dP is −6.2 meV per GPa.", "The integral of the spin density's size, which is 0.50 μB per atom, changes by −0.04% when squeezed and by +0.04% when stretched, so d ln m/d ln V is 0.02.", "A slope of under 1 eV in the volume is within the method's error, so even its sign is unsure."]}, "run_times": {"this_property": ["r²SCAN+U relaxation in a fixed cell, 5 runs (48 atoms, 108 k-points, spin-polarised): from 1.8 min (2 steps) to 5.5 min (7 steps) on 16 vCPUs (AMD EPYC), summing to 18 min.", "r²SCAN+U single point with band energies, 3 runs (48 atoms, 108 k-points, bands at 31 k-points, spin-polarised): 75 s to 1.7 min each on 16 vCPUs (AMD EPYC), summing to 4.4 min.", "Together these used 6.0 vCPU-hours."]}}